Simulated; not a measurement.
{"formula": "HgS", "space_group": "Fddd", "property": "refractive index and optical absorption", "method": {"name": "r²SCAN+rVV10 by independent particles, moved to HSE06's gap, without excitons, local fields, phonons or spin–orbit coupling", "program": "dft", "known_error": "In our tests on 54 crystals with direct gaps over 1.2 eV, it missed the refractive index measured below the gap by 3% on average, while Abbe numbers were about a quarter too high, and absorption near the edge was often only half the measured."}, "notes": ["Local fields would lower the index and the absorption most for light polarised perpendicular to its chains. If p, d or f levels of Hg form a band edge, spin–orbit coupling mixes them, which can shrink the spread between polarisations.", "The onsets share the error of HSE06's gap. In our tests on 150 semiconductors to which it gave 1 to 4 eV, HSE06 missed the measured gap by 0.3 eV on average, and was up to about 1 eV too narrow in ionic ones.", "The remaining notes are on the crystal's structure and ground state.", "Without spin–orbit coupling, a narrow gap in r²SCAN+rVV10 of a compound of Sb, Te, Hg or Tl can be too wide as well as too narrow."], "caution": "Some of these results are doubtful; see the notes after them.", "values": {"refractive_index_at_long_wavelengths": 2.35, "electronic_permittivity": 5.51, "refractive_index_at_589_nm": 2.49, "refractive_index_at_589_nm_by_polarisation": {"along a": 2.8, "along b": 2.26, "along c": 2.4}, "birefringence_at_long_wavelengths": 0.275, "birefringence_at_589_nm": 0.538, "abbe_number": null, "onset_of_direct_absorption_at_1_per_μm_eV": 1.28, "onset_above_band_gap_eV": 0.03, "onset_of_direct_absorption_at_10_per_μm_eV": 3.07, "direct_absorption_at_589_nm_per_μm": 3.2, "efficiency_of_an_ideal_solar_cell_0.5_μm_thick_by_direct_absorption_percent": 30.1}, "measured": ["Measured on HgS (β, cubic, F-43m): electronic permittivity 11.3.", "Measured on HgS (α (cinnabar, hexagonal), P3121): refractive index 2.8.", "Measured on HgS (cinnabar, P3121): refractive index 2.9028 (single crystal, at 620 nm, in the basal plane).", "Measured on HgS (trigonal (32), P3121): refractive index 2.85 (at 10600 nm, along c, 293 K).", "Measured on HgS (cinnabar): refractive index 2.905 (at 589 nm, birefringent crystal).", "Measured on HgS (cinnabar, P3121): refractive index 2.91 (single crystal, at 589 nm, in the basal plane).", "Measured on HgS (red, trigonal, P3121): refractive index 3.201 (along c).", "Measured on HgS (red, hexagonal, P3121): refractive index 3.2 (at 589 nm, higher of two listed values).", "Measured on HgS (α, P3121): refractive index 2.9028 (single crystal, at 620 nm, in the basal plane, 298 K).", "Measured on HgS (cinnabar, P3121): refractive index 3.201 (at 589 nm, along c, 293 K).", "Measured on HgS (cinnabar, P3121): size of the birefringence 0.35 (at 589 nm, uniaxial positive).", "Measured on HgS (cinnabar, P3121): size of the birefringence 0.359 (at 589 nm).", "Measured on HgS (cinnabar, P3121): size of the birefringence 0.351 (single crystal, at 589 nm)."], "structure": {"origin_choice": 2, "cell": {"a": 7.833, "b": 11.19, "c": 12.353}, "sites": [["Hg", "16f", 0.125, 0.3351, 0.125], ["S", "16g", 0.125, 0.125, 0.2716]], "relaxed_in": "r²SCAN+rVV10", "starting_structure": "a calculated one from the Alexandria database"}, "ground_state": {"method": "r²SCAN+rVV10", "program": "dft", "energy_above_hull_meV_per_atom": 206, "magnetic_order": "none"}, "notes_on_the_results": {"notes": ["Every transition is moved up by 0.59 eV, which makes the least direct gap 1.25 eV, as in HSE06. That is also its band gap.", "The transition across r²SCAN+rVV10's least direct gap, at Γ, is allowed: its Kane energy 2|p|²/m is 1.79 eV, as a mean over polarisations (0.00 along a, 5.4 along b and 0.00 along c).", "Some polarisation reaches 1 per μm at 1.25 eV, and at 2.28 eV all of them do, a spread of 1.04 eV. By axis, it is first reached at 1.89 eV along a, 1.25 eV along b and 2.28 eV along c.", "Up to 8 eV, the mean ε₂, smoothed by 0.1 eV, has peaks of 2.6 at 3.3 eV and 7.2 at 4.4 eV.", "Light of 589 nm lies above the direct gap, so the index there is the real part of a complex one, which we haven't tested and which can change fast with the wavelength. The mean index rises by 0.1002 from 656 to 486 nm, for an Abbe number of 14.9, which doesn't count, since the crystal absorbs at or near those wavelengths.", "Sunlight (AM1.5G) offers 37.8 mA/cm² above the band gap of 1.25 eV, of which a film 500 nm thick on a mirror, with no reflection at its front, absorbs 34.5. With only the radiative loss of a perfect absorber with that gap, a film's efficiency would be 30.1%.", "The remaining notes are on the crystal's structure and ground state.", "The crystal lies 206 meV per atom above another structure of this formula, a measured one (COD 9012082) in space group P3_221."]}, "run_times": {"this_property": ["HSE06 single point with band energies (8 atoms, 4×4×4 k-mesh, bands at 1 k-point): 15 s on 16 vCPUs (AMD EPYC).", "r²SCAN+rVV10 single point with independent-particle optics (8 atoms, 5×5×5 k-mesh, 99 bands, k·p interpolation between the k-points): 67 s on 4 vCPUs (AMD EPYC).", "r²SCAN+rVV10 single point with independent-particle optics (8 atoms, 5×5×5 k-mesh, 1 k-point for the optics, 14 empty bands): 26 s on 4 vCPUs (AMD EPYC).", "Together these used 10 vCPU-minutes."]}}